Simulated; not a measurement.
{"material": "5 layers of WSe₂, stacked as AbA BcB CaC AcA CaC", "series": ["5 layers of WSe₂: the stacking changes"], "method": "Plane-wave PAW DFT in VASP, with static nuclei and a dipole correction, for a free-standing stack. It's relaxed in r²SCAN+rVV10 at 380 eV and 12×12 k-points, and again in each of rev-vdW-DF2, optB86b-vdW and LDA, on that method's own lattice. The lattice is the lone layer's. HSE06-D3(BJ) gives single points on the r²SCAN+rVV10 structures, at 350 eV and 6×6 k-points. Levels are generalised Kohn–Sham ones, on the mesh and the lines of symmetry, or for HSE06 on its mesh and at the main method's edges and valleys. Spin–orbit coupling is left out unless it's named, and starts with spin were tried in r²SCAN+rVV10. Each layer's type of structure is assumed, and it may never have been made in that form. The stacking is chosen, and keeps its threefold symmetry. It needn't be the lowest. The FFT grids are set by hand, so that compared runs share them, and VASP warns wherever one is under its accurate size.", "definitions": "A stacking's letters are its planes' sites from the bottom, with capitals for the anions and a space between layers. Two layers are parallel if the sites run the same way from the first plane of each to its second. The binding energy is against the layers alone on the same lattice, per area of one interface, and a spacing is between the facing planes of atoms. The potential's step is the electrostatic potential in the vacuum above less that below, and so is positive where the dipole points up. An electron's vacuum level is that much higher below than above. The polarisation is the dipole per area, which is ε₀ times the step. The moved electrons are those that cross the middle of a gap as the layers are put together.", "known_errors": ["Against measurements, r²SCAN+rVV10's mean absolute error, as a share of their mean, is 16% for the steps of BN's and four dichalcogenides' parallel stacks of 2 to 6 layers (chiefly Wang et al., arXiv:2108.07659, and Cao et al., arXiv:2407.20303; 14 values, mostly too low; 18% in changes between like cases, with 13 of 16 the right way; mark met); 0.3% for hexagonal layers' lattice constants, against their bulk crystals' (11 values, mostly too high; 2.2% in changes between like cases, with 53 of 53 the right way; mark met); 1.6% for the distances between layers' middles, against their bulk crystals' (13 values, mostly too high; 3.4% in changes between like cases, with 67 of 67 the right way; mark met). The marks are our own, and were set beforehand.", "r²SCAN+rVV10's steps are 10% off measured ones in bilayers and 20% in thicker stacks, for BN and dichalcogenides. It puts MoS₂'s above those of WS₂, MoSe₂ and WSe₂, where the one study of all four puts it lowest.", "The LDA has no long-range dispersion. Its binding energies in an early sample of bilayers differ from r²SCAN+rVV10's by 34% (144 cases, mostly below, and 50% at worst).", "Band edges and gaps weren't checked against measurements. These methods' gaps, HSE06's included, are usually under a free layer's quasiparticle gap."], "layers": [{"layer": "WSe₂", "structure": "trigonal prismatic (H)", "r²SCAN+rVV10": {"own_lattice_constant_A": 3.303, "strain_percent": 0.0, "size_of_its_own_step_V": 0.0}}], "each_layer_against_the_one_below": ["parallel", "parallel", "antiparallel", "antiparallel"], "lattice_constant_A": {"r²SCAN+rVV10": 3.303, "rev-vdW-DF2": 3.299, "optB86b-vdW": 3.297, "LDA": 3.252}, "binding_energy_meV_per_A2": {"r²SCAN+rVV10": 22.21, "LDA": 12.94}, "spacings_from_the_bottom_A": {"r²SCAN+rVV10": [3.279, 3.272, 3.26, 3.267], "rev-vdW-DF2": [3.185, 3.185, 3.178, 3.178], "optB86b-vdW": [3.197, 3.198, 3.188, 3.188], "LDA": [3.081, 3.088, 3.072, 3.066]}, "potential's_step_mV": {"r²SCAN+rVV10": -96.4, "rev-vdW-DF2": -106.6, "optB86b-vdW": -101.6, "LDA": -131.8, "HSE06-D3(BJ)": -91.0}, "methods_agree_on_its_sign": "yes", "polarisation_pC_per_m": {"r²SCAN+rVV10": -0.854, "rev-vdW-DF2": -0.944, "optB86b-vdW": -0.9, "LDA": -1.167, "HSE06-D3(BJ)": -0.806}, "rise_of_the_mean_potential_at_the_atoms_from_each_layer_to_the_next_mV": {"r²SCAN+rVV10": [-40.0, -47.9, -0.9, -7.3], "rev-vdW-DF2": [-42.6, -52.5, -1.2, -9.7], "rev-vdW-DF2 with spin–orbit coupling": [-42.3, -52.3, -1.5, -9.3], "optB86b-vdW": [-41.1, -50.0, -1.1, -8.9], "LDA": [-52.1, -64.3, -1.2, -13.1], "HSE06": [-37.0, -45.1, -0.8, -7.7]}, "electrons_moved_up_across_each_gap_1e12_per_cm2": {"r²SCAN+rVV10": [1.34, 1.44, -0.02, 0.1]}, "gap_eV": {"r²SCAN+rVV10": 1.23, "rev-vdW-DF2": 1.039, "rev-vdW-DF2 with spin–orbit coupling": 0.907, "optB86b-vdW": 1.064, "LDA": 0.95, "HSE06": 1.623}, "valence_and_conduction_edges_against_the_vacuum_above_eV": {"r²SCAN+rVV10": [-5.081, -3.851], "rev-vdW-DF2": [-5.104, -4.065], "rev-vdW-DF2 with spin–orbit coupling": [-5.05, -4.142], "optB86b-vdW": [-5.066, -4.002], "LDA": [-5.083, -4.134], "HSE06": [-5.256, -3.633]}, "their_places": {"r²SCAN+rVV10": ["Γ, with 2%, 17%, 39%, 34% and 8% on the layers from the bottom", "0.53 of the way from Γ to K, with 14%, 27%, 28%, 23% and 8% on the layers from the bottom"], "rev-vdW-DF2 with spin–orbit coupling": ["Γ, with 2%, 16%, 39%, 35% and 8% on the layers from the bottom", "0.56 of the way from Γ to K, with 28%, 39%, 24%, 7% and 2% on the layers from the bottom"], "HSE06": ["Γ, with 3%, 18%, 39%, 33% and 8% on the layers from the bottom", "0.53 of the way from Γ to K, with 13%, 26%, 29%, 24% and 9% on the layers from the bottom"]}, "r²SCAN+rVV10_structure": {"cell_A": [[2.8606, -1.6516, 0.0], [2.8606, 1.6516, 0.0], [0.0, 0.0, 44.0]], "fractional_positions": {"Se": "0.0000 0.0000 0.1618; 0.0000 0.0000 0.2376; 0.3333 0.3333 0.3121; 0.3333 0.3333 0.3879; 0.6667 0.6667 0.4623; 0.6667 0.6667 0.5381; 0.0000 0.0000 0.6121; 0.0000 0.0000 0.6880; 0.6667 0.6667 0.7622; 0.6667 0.6667 0.8380", "W": "0.3333 0.3333 0.1997; 0.6667 0.6667 0.3500; 0.0000 0.0000 0.5001; 0.6667 0.6667 0.6501; 0.0000 0.0000 0.8002"}}, "run_times": ["r²SCAN+rVV10 relaxation in VASP, 3 runs (3 atoms): 64 to 112 s each on 8 vCPUs (AMD EPYC).", "r²SCAN+rVV10 relaxation in VASP (15 atoms): 1,045 s on 16 vCPUs (AMD EPYC).", "r²SCAN+rVV10 single point and bands in VASP (15 atoms): 383 s on 32 vCPUs (AMD EPYC).", "rev-vdW-DF2 relaxation in VASP, 2 runs (3 atoms): 71 to 74 s each on 8 vCPUs (AMD EPYC).", "rev-vdW-DF2 relaxation in VASP (15 atoms): 272 s on 16 vCPUs (AMD EPYC).", "rev-vdW-DF2 single point and bands in VASP (15 atoms): 272 s on 16 vCPUs (AMD EPYC).", "rev-vdW-DF2 single point and bands with spin–orbit coupling in VASP (15 atoms): 1,253 s on 32 vCPUs (AMD EPYC).", "optB86b-vdW relaxation in VASP, 2 runs (3 atoms): 71 to 81 s each on 8 vCPUs (AMD EPYC, Intel Xeon).", "optB86b-vdW relaxation in VASP (15 atoms): 266 s on 16 vCPUs (Intel Xeon).", "optB86b-vdW single point and bands in VASP (15 atoms): 260 s on 16 vCPUs (AMD EPYC).", "LDA relaxation in VASP, 2 runs (3 atoms): 26 to 29 s each on 8 vCPUs (AMD EPYC).", "LDA relaxation in VASP (15 atoms): 235 s on 16 vCPUs (Intel Xeon).", "LDA single point and bands in VASP (15 atoms): 221 s on 16 vCPUs (Intel Xeon).", "r²SCAN+rVV10 single points with spin in VASP (15 atoms): 1,611 s on 16 vCPUs (AMD EPYC).", "r²SCAN+rVV10 single points of the layers, together and alone, in VASP (15 atoms): 736 s on 16 vCPUs (AMD EPYC).", "HSE06-D3(BJ) single point in VASP (15 atoms): 1,293 s on 32 vCPUs (AMD EPYC)."]}